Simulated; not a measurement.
{"material": "amorphous SiO₂/largely crystalline HfO₂ with an oxide layer of 75% Al and 25% Hg", "family": "dipole layers between amorphous silica and largely crystalline hafnia", "design": {"dopant": "Al", "codopant": "Hg", "share": 25}, "added_cations_1e14_per_cm2": {"Al": 5.44, "Hg": 1.81}, "method": "Learned potentials made this structure. NEP89 quenched the two films, and PET-MAD relaxed them, and then, with every mass set to 25 u, melted the middle of the stack at 5000 K, held it at 3200 K for 4.5 ps, cooled it to 1400 K in 9 ps and then to 100 K, and relaxed it. r²SCAN at 500 eV (PAW, Γ point, dipole correction) then relaxed it for up to 12 steps, towards 0.12 eV/Å. Atoms tagged 0 stayed where the potentials put them, and those tagged 2 moved as one body. The undoped stacks' and crystalline oxides' values were calculated beforehand in the DFT code, with the same PAW files. A threshold shift is the vacuum step of a blank, which is the same stack with a layer of HfO₂, less this stack's.", "check_against_measurements": "This method missed its check: for six elements, differences between mean shifts were 0.32 V off, where 0.25 was allowed and predicting no change gives 0.44. That supports a large change's direction, and not its size. The other quantities are unchecked. Measured with Al alone, in other stacks: +40 mV for each 10¹⁴/cm² (Suarez-Segovia et al., IEEE Electron Device Letters), and +0.12 V for 0.56 nm of its oxide (Zheng et al., IEEE Transactions on Electron Devices, 2022). No measured shift was compared for Hg.", "limits": "There is no silicon channel, gate metal or fixed charge, and the layer was put at the interface by hand. The potentials have no explicit long-range electrostatics. PET-MAD's energies favour large dipoles more than r²SCAN's do, so it probably exaggerates differences between layers. The slab's free faces can set its gap. The melt's height is fixed by an assumed volume for each oxide, which the added thickness mostly repeats.", "note": "This is one small glass. Its step scatters from glass to glass by 0.6 to 1.2 V, depending on the layer, so only the mean of many is a prediction. A state's shares are as the DFT code divides it among the atoms, and another division would give other shares.", "zero_of_the_shifts": "The blank only adds HfO₂ to HfO₂, which should shift nothing, yet its vacuum step lies 0.26 ± 0.05 V from that of the stack with no layer, for an unknown cause. So the zero of these shifts is unsure by about that much, and those from the blank were mostly more negative than the measured ones.", "threshold_shift_of_all_cells_V": {"mean": -0.363, "standard_error": 0.088, "cells": 101, "mean_from_the_stack_with_no_layer": -0.082}, "r2SCAN": {"vacuum_step_hafnia_less_silica_eV": -2.758, "slab_gap_eV": 2.611, "highest_filled_state_shares": {"Si": 0.03, "O": 0.9, "Hf": 0.0, "Al": 0.01, "Hg": 0.07}, "lowest_empty_state_shares": {"Si": 0.01, "O": 0.5, "Hf": 0.01, "Al": 0.04, "Hg": 0.42}, "threshold_shift_V": 1.511, "largest_force_left_eV_per_angstrom": 0.096, "dopants": {"Al": {"effective_coordination_number": 4.18, "oxygen_bond_angstrom": 1.781, "share_of_its_oxygens_on_Si": 0.43, "share_of_its_oxygens_on_Hf": 0.57}, "Hg": {"effective_coordination_number": 2.46, "oxygen_bond_angstrom": 2.083, "share_of_its_oxygens_on_Si": 0.6, "share_of_its_oxygens_on_Hf": 0.0}}, "Si_O_Si_bridges": 40, "oxygens_on_one_Si": 16, "O_O_bonds": 0}, "structure_from_the_learned_potentials": {"cell_angstrom": [10.5, 10.5, 29.0], "elements": "Si O O O O O O Si O Si O O Si O Si Si O O O O O O O Si O Si Si Si O Si O O Si O Si O O O Si Si O O O O O O Si Si O O O O O O Si Si O O O O O Si Si O O O O Si O Si O Si Hf O O Hf O O Hf Hf Hf O O Hf O O Hf O O O O O O Hf Hf O O Hf O O O O O O O O Hf O O Hf O O Hf Hf O O Hf O O O O O O Hf O Hf O O O Hf O O O Hf Hf Hf Hf O O O O O Hf Hf O O O O O O Al Al Al O Hg Al O O Al O O Al Hg", "tags": "1110101010101110100110010101011000111110100101100001110011010011010000012111122211122211212122121112111211122212212212112221211112122121212122221111111111111111111", "positions_angstrom": [[8.364, 3.698, 11.774], [0.496, 1.635, 11.822], [0.214, 9.394, 15.621], [4.388, 4.452, 6.279], [2.805, 8.576, 12.154], [7.135, 4.186, 6.212], [1.97, 3.754, 11.788], [8.097, 5.47, 6.587], [7.934, 4.619, 13.016], [2.338, 1.19, 6.023], [6.006, 1.395, 10.01], [5.652, 2.505, 7.656], [5.866, 7.701, 9.798], [6.84, 6.448, 10.166], [6.568, 9.417, 14.015], [0.326, 8.301, 8.648], [6.905, 8.908, 10.128], [5.387, 7.601, 8.256], [7.51, 8.94, 7.19], [3.602, 4.93, 13.326], [5.637, 8.89, 12.802], [2.685, 3.723, 7.991], [7.8, 0.941, 7.78], [0.697, 3.066, 11.092], [9.202, 10.196, 5.634], [4.595, 1.561, 10.861], [0.176, 9.542, 5.966], [1.124, 9.918, 16.787], [9.549, 5.746, 5.886], [2.279, 5.23, 12.455], [8.49, 7.793, 11.976], [5.148, 8.707, 5.995], [6.307, 1.23, 8.428], [0.181, 9.492, 7.58], [2.777, 7.733, 10.744], [5.719, 8.939, 15.358], [9.491, 8.203, 9.534], [4.182, 0.155, 11.574], [7.308, 5.156, 9.323], [5.132, 10.328, 6.251], [9.928, 4.033, 11.359], [1.743, 5.409, 6.051], [5.978, 4.854, 8.493], [1.063, 5.734, 13.399], [0.517, 6.892, 7.858], [3.421, 1.878, 9.766], [4.218, 9.713, 15.71], [0.481, 6.482, 6.284], [0.49, 7.967, 5.498], [2.345, 2.781, 5.566], [3.814, 0.568, 5.706], [4.388, 7.785, 10.454], [1.697, 8.338, 9.649], [8.208, 2.176, 12.176], [2.765, 4.144, 6.421], [6.256, 7.944, 6.926], [7.598, 3.999, 10.379], [1.501, 8.664, 17.774], [8.501, 5.274, 8.163], [4.663, 2.605, 12.058], [6.557, 0.323, 5.588], [7.849, 10.387, 6.519], [4.081, 9.46, 12.629], [8.961, 10.223, 11.069], [1.267, 0.123, 5.394], [0.916, 2.72, 9.532], [5.297, 0.058, 7.877], [2.272, 2.344, 8.736], [1.971, 1.234, 7.607], [5.749, 4.013, 7.102], [7.004, 6.656, 6.307], [8.46, 8.768, 10.686], [9.942, 2.173, 23.171], [0.248, 0.341, 17.845], [7.072, 3.94, 19.766], [8.088, 3.957, 17.931], [6.912, 2.026, 17.806], [3.545, 3.922, 23.598], [2.102, 7.421, 22.076], [4.693, 5.67, 23.164], [3.185, 4.125, 18.324], [4.381, 5.74, 17.898], [1.93, 7.466, 19.945], [9.941, 5.672, 23.18], [5.942, 5.671, 21.579], [5.984, 0.42, 23.545], [0.82, 2.035, 19.203], [1.714, 3.867, 19.869], [8.793, 7.424, 23.606], [4.623, 7.639, 19.516], [8.796, 0.429, 23.606], [1.638, 0.374, 19.978], [8.794, 3.921, 23.601], [4.691, 9.168, 23.17], [5.684, 9.376, 19.534], [0.692, 9.166, 21.594], [3.08, 2.406, 14.761], [6.616, 1.76, 15.647], [7.075, 0.533, 19.922], [0.736, 3.924, 23.544], [7.162, 7.387, 19.964], [7.045, 5.732, 17.831], [9.795, 4.72, 18.402], [3.22, 9.169, 21.782], [9.906, 7.313, 19.603], [8.816, 7.615, 17.109], [0.552, 5.727, 19.465], [8.472, 2.174, 21.782], [0.736, 0.422, 23.544], [7.358, 7.423, 22.073], [4.458, 2.795, 17.491], [3.544, 7.42, 23.597], [9.943, 9.172, 23.181], [5.805, 5.756, 19.429], [8.471, 9.175, 21.795], [3.216, 5.671, 21.781], [7.1, 7.513, 16.268], [0.699, 2.172, 21.589], [4.52, 3.962, 19.803], [4.556, 0.469, 19.294], [0.69, 5.675, 21.592], [3.223, 2.17, 21.788], [5.985, 3.927, 23.545], [5.581, 2.176, 19.395], [3.545, 0.419, 23.601], [0.575, 9.118, 19.541], [9.348, 2.22, 18.832], [1.989, 2.52, 17.616], [7.853, 3.507, 15.905], [7.359, 0.424, 22.078], [7.99, 8.764, 14.565], [8.47, 5.674, 21.791], [5.984, 7.417, 23.54], [3.139, 7.367, 18.176], [7.356, 3.924, 22.072], [8.408, 0.552, 18.224], [4.691, 2.171, 23.177], [4.85, 0.7, 16.136], [5.945, 2.177, 21.594], [1.886, 5.739, 17.943], [0.735, 7.423, 23.554], [5.945, 9.167, 21.587], [2.107, 3.92, 22.072], [2.108, 0.42, 22.074], [5.746, 3.279, 14.536], [9.141, 9.537, 19.28], [3.645, 9.834, 14.177], [3.9, 8.569, 16.817], [6.815, 6.074, 15.086], [8.307, 0.527, 16.208], [3.331, 1.783, 16.48], [7.117, 4.485, 14.526], [9.212, 10.008, 15.029], [9.865, 0.537, 13.8], [1.344, 1.481, 13.974], [4.22, 3.32, 13.569], [2.387, 6.217, 11.139], [6.737, 0.516, 14.066], [9.39, 0.943, 12.146], [6.904, 9.085, 17.986], [2.503, 0.156, 16.329], [8.426, 7.937, 18.802], [10.016, 6.727, 12.636]]}, "structure_after_r2SCAN": {"cell_angstrom": [10.5, 10.5, 29.0], "elements": "Si O O O O O O Si O Si O O Si O Si Si O O O O O O O Si O Si Si Si O Si O O Si O Si O O O Si Si O O O O O O Si Si O O O O O O Si Si O O O O O Si Si O O O O Si O Si O Si Hf O O Hf O O Hf Hf Hf O O Hf O O Hf O O O O O O Hf Hf O O Hf O O O O O O O O Hf O O Hf O O Hf Hf O O Hf O O O O O O Hf O Hf O O O Hf O O O Hf Hf Hf Hf O O O O O Hf Hf O O O O O O Al Al Al O Hg Al O O Al O O Al Hg", "tags": "1110101010101110100110010101011000111110100101100001110011010011010000012111122211122211212122121112111211122212212212112221211112122121212122221111111111111111111", "positions_angstrom": [[8.374, 3.774, 11.769], [0.484, 1.705, 11.805], [0.151, 9.454, 15.568], [4.388, 4.452, 6.279], [2.762, 8.646, 12.116], [7.135, 4.186, 6.212], [1.956, 3.828, 11.807], [8.097, 5.47, 6.587], [7.958, 4.705, 13.013], [2.338, 1.19, 6.023], [6.003, 1.406, 10.014], [5.652, 2.505, 7.656], [5.87, 7.739, 9.788], [6.834, 6.481, 10.153], [6.512, 9.498, 13.97], [0.326, 8.301, 8.648], [6.908, 8.951, 10.112], [5.387, 7.601, 8.256], [7.51, 8.94, 7.19], [3.596, 5.026, 13.324], [5.572, 8.927, 12.792], [2.685, 3.723, 7.991], [7.8, 0.941, 7.78], [0.699, 3.137, 11.076], [9.202, 10.196, 5.634], [4.6, 1.619, 10.854], [0.176, 9.542, 5.966], [1.052, 10.012, 16.723], [9.549, 5.746, 5.886], [2.283, 5.316, 12.438], [8.452, 7.826, 11.963], [5.148, 8.707, 5.995], [6.307, 1.23, 8.428], [0.181, 9.492, 7.58], [2.785, 7.788, 10.714], [5.675, 9.048, 15.335], [9.498, 8.22, 9.548], [4.159, 0.254, 11.627], [7.303, 5.182, 9.314], [5.132, 10.328, 6.251], [9.934, 4.107, 11.343], [1.743, 5.409, 6.051], [5.978, 4.854, 8.493], [1.083, 5.865, 13.375], [0.517, 6.892, 7.858], [3.415, 1.889, 9.77], [4.179, 9.811, 15.69], [0.481, 6.482, 6.284], [0.49, 7.967, 5.498], [2.345, 2.781, 5.566], [3.814, 0.568, 5.706], [4.397, 7.868, 10.454], [1.698, 8.371, 9.63], [8.214, 2.254, 12.182], [2.765, 4.144, 6.421], [6.256, 7.944, 6.926], [7.588, 4.044, 10.388], [1.43, 8.766, 17.718], [8.501, 5.274, 8.163], [4.667, 2.712, 12.01], [6.557, 0.323, 5.588], [7.849, 10.387, 6.519], [4.027, 9.522, 12.622], [8.959, 10.255, 11.085], [1.267, 0.123, 5.394], [0.922, 2.758, 9.531], [5.297, 0.058, 7.877], [2.272, 2.344, 8.736], [1.971, 1.234, 7.607], [5.749, 4.013, 7.102], [7.004, 6.656, 6.307], [8.459, 8.806, 10.672], [9.789, 2.268, 23.11], [0.158, 0.431, 17.769], [6.946, 4.013, 19.716], [7.989, 4.032, 17.879], [6.807, 2.111, 17.737], [3.391, 4.017, 23.536], [1.949, 7.516, 22.015], [4.54, 5.765, 23.103], [3.072, 4.22, 18.268], [4.282, 5.825, 17.846], [1.818, 7.566, 19.886], [9.787, 5.767, 23.118], [5.789, 5.766, 21.518], [5.831, 0.515, 23.484], [0.701, 2.133, 19.115], [1.594, 3.957, 19.81], [8.64, 7.518, 23.545], [4.506, 7.72, 19.483], [8.643, 0.524, 23.545], [1.507, 0.48, 19.921], [8.64, 4.016, 23.54], [4.538, 9.263, 23.108], [5.556, 9.466, 19.458], [0.539, 9.261, 21.533], [3.051, 2.506, 14.715], [6.563, 1.843, 15.567], [6.94, 0.62, 19.863], [0.582, 4.019, 23.483], [7.044, 7.486, 19.907], [6.953, 5.805, 17.795], [9.694, 4.789, 18.366], [3.067, 9.264, 21.721], [9.795, 7.414, 19.552], [8.745, 7.713, 17.079], [0.439, 5.826, 19.395], [8.318, 2.268, 21.721], [0.583, 0.517, 23.483], [7.204, 7.518, 22.011], [4.357, 2.88, 17.465], [3.391, 7.515, 23.535], [9.79, 9.267, 23.12], [5.696, 5.838, 19.363], [8.317, 9.27, 21.734], [3.063, 5.766, 21.72], [7.051, 7.61, 16.209], [0.546, 2.266, 21.527], [4.389, 4.052, 19.757], [4.43, 0.562, 19.246], [0.537, 5.77, 21.531], [3.07, 2.264, 21.726], [5.832, 4.022, 23.483], [5.459, 2.268, 19.324], [3.392, 0.514, 23.539], [0.472, 9.214, 19.473], [9.233, 2.3, 18.772], [1.886, 2.618, 17.543], [7.814, 3.59, 15.864], [7.205, 0.518, 22.017], [7.937, 8.857, 14.518], [8.316, 5.769, 21.73], [5.831, 7.512, 23.479], [3.044, 7.457, 18.123], [7.202, 4.019, 22.011], [8.292, 0.632, 18.161], [4.538, 2.266, 23.116], [4.793, 0.809, 16.092], [5.792, 2.272, 21.533], [1.776, 5.842, 17.895], [0.581, 7.518, 23.493], [5.792, 9.262, 21.526], [1.953, 4.015, 22.01], [1.954, 0.514, 22.012], [5.712, 3.378, 14.496], [9.043, 9.648, 19.247], [3.576, 9.877, 14.172], [3.893, 8.715, 16.859], [6.759, 6.153, 15.057], [8.238, 0.597, 16.152], [3.257, 1.876, 16.424], [7.091, 4.574, 14.489], [9.166, 10.095, 14.975], [9.831, 0.65, 13.785], [1.304, 1.608, 13.936], [4.195, 3.407, 13.516], [2.426, 6.267, 11.111], [6.66, 0.598, 14.0], [9.379, 1.012, 12.116], [6.825, 9.176, 17.944], [2.439, 0.25, 16.295], [8.318, 8.05, 18.761], [10.034, 6.837, 12.604]]}, "run_times": ["melt and quench of 2 cells with the learned potential PET-MAD, 64 runs (163 atoms): 2,232 to 5,127 s each on 4 vCPUs (AMD EPYC, Intel Xeon).", "r²SCAN relaxation, 123 runs (163 atoms): 96 to 1,731 s each on 16 vCPUs (AMD EPYC, Intel Xeon).", "HSE06 single point, 3 runs (163 atoms): 412 to 767 s each on 16 vCPUs (AMD EPYC, Intel Xeon)."]}